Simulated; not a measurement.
{"material": "amorphous Si₀.₅Ti₀.₅O₁.₂₂N₀.₅₂ on 4H-SiC", "family": "amorphous insulators on GaN and silicon carbide", "design": {"channel": "4H-SiC", "host": "Si", "guest": "Ti", "share": 0.5, "nitrogen": 0.3}, "what": "one periodic stack of amorphous Si₀.₅Ti₀.₅O₁.₂₂N₀.₅₂ and 4H-SiC(0001), with two interfaces", "formula": "Ti20C120H24N24O56Si140", "method": "Quenched from the melt with the learned potential PET-MAD, and partly relaxed in r²SCAN with the channel's inner planes held. The barriers use this stack's line-up, HSE06 edges for the channel, and dielectric-dependent PBE0 edges for the vibrating glass. The channel is two mirrored halves, whose backs are capped with hydrogen and face each other across a gap.", "check_against_measurements": {"summary": "Barriers for holes were compared with 18 photoemission values from three groups, mostly of simple oxides on GaN. A change of insulator within one group's values was 0.63 eV off, against 1.03 eV for predicting no change, but among the metal oxides alone it was hardly better than predicting no change. Barriers for electrons failed the same check (1.6 eV off, no better than no change), and oxynitrides, the interface's own dipole and the other properties are unchecked.", "properties": {"barrier for holes": {"bar": "missed, with an error in a change of 0.63 eV, where 0.5 was allowed and predicting no change gives 1.03", "least_change_taken_as_resolved": "0.65 eV"}}, "failed": {"barrier for electrons": "an error in a change of 1.63 eV, against a bar of 0.50 and 1.60 for predicting no change"}}, "known_limit": "Against 12 measured cases on GaN and SiC, ten of this method's conduction edges were within about 0.8 eV, as often high as low. MgO's was about 3 eV too low, and that of an oxide of Al and Ti 1.5 eV too high. So a change in the barrier for electrons between insulators was no better than predicting none.", "caveats": ["By our own rule, a cell is partly crystallised if its cations' strongest Bragg peak is over half a perfect crystal's. Glassy ones have 0.15 to 0.4 of it, and some lie between.", "The hybrid's gaps of these glasses can miss those of real films by about 2 eV either way. Silica's is 9.9 eV against a measured 8.9 (Afanas'ev and Stesmans, 2000), and MgO's barriers on GaN are 2.3 eV for holes and 0.1 for electrons, against a measured 1.2 and 2.8 (Supardan and colleagues, 2019)."], "against_photoemission": "This very pair wasn't compared. In the check's SiO₂ on 4H-SiC, the insulator's conduction edge over the channel's valence edge is 0.13 eV above one group's measured value, and the barrier for holes is 0.88 eV above one group's measured value. Nitrogen moves the valence edge, and this design may miss by another amount.", "quench_ps": 13.8, "partly_crystallised": false, "strongest_bragg_peak_of_the_cations": 0.224, "barriers_ev": {"electrons": 0.291, "holes": 1.148}, "r2scan_gap_at_one_k_point_ev": 2.034, "largest_force_left_ev_angstrom": 0.078, "structure_from_learned_potential": {"lattice_angstrom": [[9.228, 5.328, 0.0], [-9.228, 5.328, 0.0], [0.0, 0.0, 45.171]], "sites_fractional": [["Si", 0.9995, 0.5074, 0.6071], ["Si", 0.1691, 0.8402, 0.6088], ["Si", 0.0011, 0.0082, 0.6065], ["Si", 0.1694, 0.3396, 0.6067], ["Si", 0.3311, 0.6676, 0.606], ["Si", 0.3326, 0.171, 0.6071], ["Si", 0.4953, 0.5012, 0.6074], ["Si", 0.6645, 0.8323, 0.6057], ["Si", 0.5048, 0.0072, 0.6084], ["Si", 0.6638, 0.3386, 0.6053], ["Si", 0.8345, 0.671, 0.6053], ["Si", 0.8297, 0.1677, 0.6063], ["C", 0.1664, 0.6723, 0.593], ["C", 0.3359, 0.0041, 0.5948], ["C", 0.1683, 0.1723, 0.5925], ["C", 0.3327, 0.5033, 0.5919], ["C", 0.499, 0.8377, 0.5935], ["C", 0.4967, 0.3358, 0.5922], ["C", 0.6649, 0.6661, 0.5929], ["C", 0.8315, 0.0016, 0.5926], ["C", 0.6658, 0.171, 0.5926], ["C", 0.8327, 0.5027, 0.5921], ["C", 0.0028, 0.8401, 0.5931], ["C", 0.9992, 0.3371, 0.5945], ["Si", 0.1665, 0.6679, 0.5512], ["Si", 0.3338, 0.0004, 0.5517], ["Si", 0.1674, 0.1679, 0.5509], ["Si", 0.3333, 0.5002, 0.5507], ["Si", 0.4996, 0.8345, 0.5512], ["Si", 0.4989, 0.3337, 0.5508], ["Si", 0.6661, 0.6661, 0.5509], ["Si", 0.8331, 0.0001, 0.5509], ["Si", 0.6661, 0.167, 0.5509], ["Si", 0.8333, 0.5003, 0.5506], ["Si", 0.001, 0.8347, 0.5512], ["Si", 1.0, 0.3343, 0.5515], ["C", 0.1667, 0.5, 0.5371], ["C", 0.3333, 0.8333, 0.5371], ["C", 0.1667, 1.0, 0.5371], ["C", 0.3333, 0.3333, 0.5371], ["C", 0.5, 0.6667, 0.5371], ["C", 0.5, 0.1667, 0.5371], ["C", 0.6667, 0.5, 0.5371], ["C", 0.8333, 0.8333, 0.5371], ["C", 0.6667, 1.0, 0.5371], ["C", 0.8333, 0.3333, 0.5371], ["C", 0.0, 0.6667, 0.5371], ["C", 0.0, 0.1667, 0.5371], ["Si", 0.1667, 0.5, 0.4952], ["Si", 0.3333, 0.8333, 0.4952], ["Si", 0.1667, 1.0, 0.4952], ["Si", 0.3333, 0.3333, 0.4952], ["Si", 0.5, 0.6667, 0.4952], ["Si", 0.5, 0.1667, 0.4952], ["Si", 0.6667, 0.5, 0.4952], ["Si", 0.8333, 0.8333, 0.4952], ["Si", 0.6667, 1.0, 0.4952], ["Si", 0.8333, 0.3333, 0.4952], ["Si", 0.0, 0.6667, 0.4952], ["Si", 0.0, 0.1667, 0.4952], ["C", 0.1667, 0.6667, 0.4812], ["C", 0.3333, 0.0, 0.4812], ["C", 0.1667, 0.1667, 0.4812], ["C", 0.3333, 0.5, 0.4812], ["C", 0.5, 0.8333, 0.4812], ["C", 0.5, 0.3333, 0.4812], ["C", 0.6667, 0.6667, 0.4812], ["C", 0.8333, 0.0, 0.4812], ["C", 0.6667, 0.1667, 0.4812], ["C", 0.8333, 0.5, 0.4812], ["C", 0.0, 0.8333, 0.4812], ["C", 0.0, 0.3333, 0.4812], ["Si", 0.1667, 0.6667, 0.4394], ["Si", 0.3333, 0.0, 0.4394], ["Si", 0.1667, 0.1667, 0.4394], ["Si", 0.3333, 0.5, 0.4394], ["Si", 0.5, 0.8333, 0.4394], ["Si", 0.5, 0.3333, 0.4394], ["Si", 0.6667, 0.6667, 0.4394], ["Si", 0.8333, 0.0, 0.4394], ["Si", 0.6667, 0.1667, 0.4394], ["Si", 0.8333, 0.5, 0.4394], ["Si", 0.0, 0.8333, 0.4394], ["Si", 0.0, 0.3333, 0.4394], ["C", 1.0, 0.5, 0.4256], ["C", 0.1667, 0.8333, 0.4256], ["C", 0.0, 0.0, 0.4256], ["C", 0.1667, 0.3333, 0.4256], ["C", 0.3333, 0.6667, 0.4256], ["C", 0.3333, 0.1667, 0.4256], ["C", 0.5, 0.5, 0.4256], ["C", 0.6667, 0.8333, 0.4256], ["C", 0.5, 1.0, 0.4256], ["C", 0.6667, 0.3333, 0.4256], ["C", 0.8333, 0.6667, 0.4256], ["C", 0.8333, 0.1667, 0.4256], ["Si", 1.0, 0.5, 0.3837], ["Si", 0.1667, 0.8333, 0.3837], ["Si", 0.0, 0.0, 0.3837], ["Si", 0.1667, 0.3333, 0.3837], ["Si", 0.3333, 0.6667, 0.3837], ["Si", 0.3333, 0.1667, 0.3837], ["Si", 0.5, 0.5, 0.3837], ["Si", 0.6667, 0.8333, 0.3837], ["Si", 0.5, 1.0, 0.3837], ["Si", 0.6667, 0.3333, 0.3837], ["Si", 0.8333, 0.6667, 0.3837], ["Si", 0.8333, 0.1667, 0.3837], ["C", 0.1667, 0.6667, 0.3698], ["C", 0.3333, 0.0, 0.3698], ["C", 0.1667, 0.1667, 0.3698], ["C", 0.3333, 0.5, 0.3698], ["C", 0.5, 0.8333, 0.3698], ["C", 0.5, 0.3333, 0.3698], ["C", 0.6667, 0.6667, 0.3698], ["C", 0.8333, 0.0, 0.3698], ["C", 0.6667, 0.1667, 0.3698], ["C", 0.8333, 0.5, 0.3698], ["C", 0.0, 0.8333, 0.3698], ["C", 0.0, 0.3333, 0.3698], ["H", 0.1667, 0.6667, 0.3461], ["H", 0.3333, 0.0, 0.3461], ["H", 0.1667, 0.1667, 0.3461], ["H", 0.3333, 0.5, 0.3461], ["H", 0.5, 0.8333, 0.3461], ["H", 0.5, 0.3333, 0.3461], ["H", 0.6667, 0.6667, 0.3461], ["H", 0.8333, 0.0, 0.3461], ["H", 0.6667, 0.1667, 0.3461], ["H", 0.8333, 0.5, 0.3461], ["H", 0.0, 0.8333, 0.3461], ["H", 0.0, 0.3333, 0.3461], ["Si", 0.0006, 0.4995, 0.0015], ["Si", 0.162, 0.831, 0.9966], ["Si", 0.0094, 0.0064, 0.001], ["Si", 0.1647, 0.3356, 0.0022], ["Si", 0.3344, 0.668, 0.0015], ["Si", 0.3395, 0.1775, 0.9989], ["Si", 0.5004, 0.5061, 0.0004], ["Si", 0.6678, 0.837, 0.9999], ["Si", 0.5009, 0.9991, 0.9973], ["Si", 0.6631, 0.3367, 1.0], ["Si", 0.8326, 0.6717, 0.9996], ["Si", 0.8315, 0.1681, 0.0019], ["C", 0.1661, 0.6686, 0.0134], ["C", 0.3324, 0.0017, 0.0102], ["C", 0.1721, 0.1721, 0.0152], ["C", 0.333, 0.5014, 0.0148], ["C", 0.5005, 0.8365, 0.0143], ["C", 0.5014, 0.3393, 0.0146], ["C", 0.6675, 0.6703, 0.0142], ["C", 0.837, 0.0027, 0.0132], ["C", 0.6636, 0.168, 0.0131], ["C", 0.834, 0.5027, 0.0126], ["C", 0.0013, 0.8353, 0.0134], ["C", 0.9981, 0.3347, 0.0157], ["Si", 0.1666, 0.6675, 0.0557], ["Si", 0.3329, 0.9999, 0.0543], ["Si", 0.1682, 0.1676, 0.0563], ["Si", 0.3338, 0.5002, 0.0563], ["Si", 0.5002, 0.8343, 0.0557], ["Si", 0.4998, 0.3342, 0.056], ["Si", 0.6667, 0.6673, 0.0558], ["Si", 0.8339, 0.0, 0.0556], ["Si", 0.6653, 0.1665, 0.0555], ["Si", 0.8333, 0.5004, 0.0555], ["Si", 0.0006, 0.8337, 0.0555], ["Si", 0.9997, 0.3337, 0.0568], ["C", 0.1667, 0.5, 0.0696], ["C", 0.3333, 0.8333, 0.0696], ["C", 0.1667, 1.0, 0.0696], ["C", 0.3333, 0.3333, 0.0696], ["C", 0.5, 0.6667, 0.0696], ["C", 0.5, 0.1667, 0.0696], ["C", 0.6667, 0.5, 0.0696], ["C", 0.8333, 0.8333, 0.0696], ["C", 0.6667, 1.0, 0.0696], ["C", 0.8333, 0.3333, 0.0696], ["C", 0.0, 0.6667, 0.0696], ["C", 0.0, 0.1667, 0.0696], ["Si", 0.1667, 0.5, 0.1115], ["Si", 0.3333, 0.8333, 0.1115], ["Si", 0.1667, 1.0, 0.1115], ["Si", 0.3333, 0.3333, 0.1115], ["Si", 0.5, 0.6667, 0.1115], ["Si", 0.5, 0.1667, 0.1115], ["Si", 0.6667, 0.5, 0.1115], ["Si", 0.8333, 0.8333, 0.1115], ["Si", 0.6667, 1.0, 0.1115], ["Si", 0.8333, 0.3333, 0.1115], ["Si", 0.0, 0.6667, 0.1115], ["Si", 0.0, 0.1667, 0.1115], ["C", 0.1667, 0.6667, 0.1254], ["C", 0.3333, 0.0, 0.1254], ["C", 0.1667, 0.1667, 0.1254], ["C", 0.3333, 0.5, 0.1254], ["C", 0.5, 0.8333, 0.1254], ["C", 0.5, 0.3333, 0.1254], ["C", 0.6667, 0.6667, 0.1254], ["C", 0.8333, 0.0, 0.1254], ["C", 0.6667, 0.1667, 0.1254], ["C", 0.8333, 0.5, 0.1254], ["C", 0.0, 0.8333, 0.1254], ["C", 0.0, 0.3333, 0.1254], ["Si", 0.1667, 0.6667, 0.1672], ["Si", 0.3333, 0.0, 0.1672], ["Si", 0.1667, 0.1667, 0.1672], ["Si", 0.3333, 0.5, 0.1672], ["Si", 0.5, 0.8333, 0.1672], ["Si", 0.5, 0.3333, 0.1672], ["Si", 0.6667, 0.6667, 0.1672], ["Si", 0.8333, 0.0, 0.1672], ["Si", 0.6667, 0.1667, 0.1672], ["Si", 0.8333, 0.5, 0.1672], ["Si", 0.0, 0.8333, 0.1672], ["Si", 0.0, 0.3333, 0.1672], ["C", 1.0, 0.5, 0.181], ["C", 0.1667, 0.8333, 0.181], ["C", 0.0, 0.0, 0.181], ["C", 0.1667, 0.3333, 0.181], ["C", 0.3333, 0.6667, 0.181], ["C", 0.3333, 0.1667, 0.181], ["C", 0.5, 0.5, 0.181], ["C", 0.6667, 0.8333, 0.181], ["C", 0.5, 1.0, 0.181], ["C", 0.6667, 0.3333, 0.181], ["C", 0.8333, 0.6667, 0.181], ["C", 0.8333, 0.1667, 0.181], ["Si", 1.0, 0.5, 0.223], ["Si", 0.1667, 0.8333, 0.223], ["Si", 0.0, 0.0, 0.223], ["Si", 0.1667, 0.3333, 0.223], ["Si", 0.3333, 0.6667, 0.223], ["Si", 0.3333, 0.1667, 0.223], ["Si", 0.5, 0.5, 0.223], ["Si", 0.6667, 0.8333, 0.223], ["Si", 0.5, 1.0, 0.223], ["Si", 0.6667, 0.3333, 0.223], ["Si", 0.8333, 0.6667, 0.223], ["Si", 0.8333, 0.1667, 0.223], ["C", 0.1667, 0.6667, 0.2369], ["C", 0.3333, 0.0, 0.2369], ["C", 0.1667, 0.1667, 0.2369], ["C", 0.3333, 0.5, 0.2369], ["C", 0.5, 0.8333, 0.2369], ["C", 0.5, 0.3333, 0.2369], ["C", 0.6667, 0.6667, 0.2369], ["C", 0.8333, 0.0, 0.2369], ["C", 0.6667, 0.1667, 0.2369], ["C", 0.8333, 0.5, 0.2369], ["C", 0.0, 0.8333, 0.2369], ["C", 0.0, 0.3333, 0.2369], ["H", 0.1667, 0.6667, 0.2606], ["H", 0.3333, 0.0, 0.2606], ["H", 0.1667, 0.1667, 0.2606], ["H", 0.3333, 0.5, 0.2606], ["H", 0.5, 0.8333, 0.2606], ["H", 0.5, 0.3333, 0.2606], ["H", 0.6667, 0.6667, 0.2606], ["H", 0.8333, 0.0, 0.2606], ["H", 0.6667, 0.1667, 0.2606], ["H", 0.8333, 0.5, 0.2606], ["H", 0.0, 0.8333, 0.2606], ["H", 0.0, 0.3333, 0.2606], ["O", 0.573, 0.4031, 0.9132], ["O", 0.7195, 0.2127, 0.6916], ["O", 0.9649, 0.1057, 0.8738], ["Ti", 0.2747, 0.0065, 0.6774], ["Si", 0.1247, 0.2959, 0.8102], ["Ti", 0.6666, 0.2599, 0.7754], ["N", 0.5367, 0.134, 0.746], ["N", 0.1819, 0.7075, 0.8387], ["Ti", 0.8634, 0.2001, 0.8819], ["O", 0.9988, 0.5361, 0.6431], ["N", 0.0811, 0.3016, 0.7453], ["O", 0.4209, 0.664, 0.8594], ["Si", 0.6373, 0.7993, 0.6764], ["Si", 0.2954, 0.8806, 0.8254], ["N", 0.2409, 0.3973, 0.8386], ["N", 0.3378, 0.657, 0.9637], ["O", 0.4497, 0.1918, 0.6929], ["Ti", 0.9083, 0.1628, 0.7266], ["O", 0.5817, 0.332, 0.8033], ["N", 0.3476, 0.2196, 0.9605], ["O", 0.1484, 0.1877, 0.9166], ["O", 0.1668, 0.0129, 0.8833], ["O", 0.4839, 0.6736, 0.6891], ["N", 0.6511, 0.8279, 0.9624], ["Si", 0.8532, 0.5807, 0.7589], ["O", 0.84, 0.8889, 0.7854], ["O", 0.0123, 0.4774, 0.9636], ["Si", 0.1771, 0.1863, 0.9509], ["Si", 0.8314, 0.3636, 0.8388], ["Si", 0.7839, 0.829, 0.7519], ["O", 0.647, 0.341, 0.6414], ["O", 0.0107, 0.0409, 0.6418], ["O", 0.848, 0.3593, 0.802], ["Ti", 0.1814, 0.6557, 0.9429], ["N", 0.1361, 0.3134, 0.9643], ["O", 0.8393, 0.183, 0.9655], ["Si", 0.0465, 0.0499, 0.8954], ["Ti", 0.9907, 0.4018, 0.7672], ["Si", 0.7927, 0.6465, 0.7022], ["N", 0.9795, 0.4125, 0.861], ["O", 0.6396, 0.3452, 0.9643], ["O", 0.0536, 0.0268, 0.9654], ["Ti", 0.3424, 0.0172, 0.7511], ["Ti", 0.3188, 0.5324, 0.6721], ["Si", 0.8103, 0.9941, 0.8069], ["N", 0.6703, 0.0384, 0.8963], ["N", 0.3574, 0.9211, 0.7878], ["N", 0.0153, 0.5807, 0.752], ["O", 0.9369, 0.9072, 0.914], ["O", 0.498, 0.7455, 0.9178], ["N", 0.5634, 0.548, 0.8242], ["O", 0.2809, 0.3477, 0.6973], ["O", 0.6843, 0.6702, 0.8791], ["Ti", 0.1841, 0.6818, 0.7237], ["Ti", 0.5145, 0.3598, 0.6638], ["O", 0.146, 0.0421, 0.6903], ["O", 0.8169, 0.603, 0.7931], ["Ti", 0.2636, 0.3141, 0.7401], ["N", 0.7231, 0.1962, 0.8518], ["N", 0.8265, 0.7013, 0.7388], ["O", 0.1247, 0.4418, 0.7969], ["O", 0.6552, 0.8199, 0.6412], ["Ti", 0.7261, 0.5323, 0.8873], ["Ti", 0.9626, 0.7694, 0.9332], ["N", 0.4742, 0.9347, 0.8376], ["Si", 0.3163, 0.0919, 0.8648], ["Ti", 0.1145, 0.1827, 0.6698], ["Ti", 0.622, 0.2757, 0.7152], ["Si", 0.9863, 0.3148, 0.9504], ["O", 0.3324, 0.1713, 0.6442], ["O", 0.3967, 0.4906, 0.7565], ["O", 0.2557, 0.0032, 0.8338], ["O", 0.7401, 0.8991, 0.8363], ["O", 0.1794, 0.6388, 0.9039], ["Ti", 0.0496, 0.6026, 0.8725], ["Ti", 0.603, 0.9346, 0.9325], ["O", 0.9779, 0.1947, 0.6887], ["O", 0.3242, 0.6488, 0.6417], ["O", 0.8088, 0.156, 0.6423], ["O", 0.6656, 0.9581, 0.6868], ["O", 0.1774, 0.3468, 0.6435], ["Si", 0.6886, 0.4999, 0.8163], ["N", 0.7732, 0.4853, 0.8476], ["N", 0.1353, 0.7944, 0.9582], ["O", 0.2388, 0.2582, 0.794], ["O", 0.6742, 0.0123, 0.7922], ["O", 0.5144, 0.9954, 0.961], ["O", 0.2796, 0.1481, 0.7466], ["O", 0.3313, 0.6932, 0.7447], ["O", 0.9583, 0.1542, 0.8107], ["Si", 0.5033, 0.901, 0.8017], ["O", 0.7598, 0.7652, 0.688], ["O", 0.2666, 0.8914, 0.7149], ["N", 0.1585, 0.8374, 0.648], ["O", 0.1879, 0.5723, 0.6946], ["O", 0.8352, 0.6822, 0.9635], ["Si", 0.5164, 0.3702, 0.9469], ["O", 0.4411, 0.0722, 0.8811], ["Ti", 0.5996, 0.7101, 0.8477], ["Si", 0.445, 0.6595, 0.7627], ["Si", 0.499, 0.6704, 0.9494], ["O", 0.5254, 0.025, 0.6459], ["O", 0.8626, 0.9788, 0.7333], ["Si", 0.998, 0.6795, 0.6565], ["O", 0.9506, 0.6628, 0.6914], ["O", 0.8553, 0.6751, 0.6412], ["O", 0.3872, 0.2604, 0.8574], ["O", 0.8213, 0.2334, 0.7524], ["O", 0.9536, 0.3052, 0.9163], ["O", 0.6092, 0.7611, 0.7503], ["N", 0.4756, 0.4872, 0.6454], ["Si", 0.6779, 0.0893, 0.6661], ["Si", 0.5724, 0.0527, 0.8661], ["N", 0.504, 0.5168, 0.9612], ["Ti", 0.3837, 0.3589, 0.8249], ["Ti", 0.2855, 0.5982, 0.8302], ["N", 0.4419, 0.7157, 0.7989], ["N", 0.7209, 0.4084, 0.7489], ["O", 0.6603, 0.4767, 0.6955], ["N", 0.9173, 0.6309, 0.9031]]}, "structure_after_r2scan": {"lattice_angstrom": [[9.228, 5.328, 0.0], [-9.228, 5.328, 0.0], [0.0, 0.0, 45.171]], "sites_fractional": [["Si", 0.9986, 0.5027, 0.6067], ["Si", 0.1683, 0.8352, 0.609], ["Si", 0.0003, 0.0032, 0.606], ["Si", 0.1683, 0.3351, 0.6066], ["Si", 0.3304, 0.6632, 0.6061], ["Si", 0.3308, 0.1669, 0.6073], ["Si", 0.4955, 0.4977, 0.6072], ["Si", 0.665, 0.8286, 0.6059], ["Si", 0.5055, 0.0028, 0.6085], ["Si", 0.6617, 0.3344, 0.606], ["Si", 0.8346, 0.6675, 0.6051], ["Si", 0.83, 0.1642, 0.6063], ["C", 0.1662, 0.6685, 0.593], ["C", 0.3359, 0.0007, 0.5952], ["C", 0.1671, 0.1685, 0.5923], ["C", 0.3321, 0.4996, 0.5919], ["C", 0.4992, 0.8337, 0.5937], ["C", 0.4955, 0.332, 0.5922], ["C", 0.6654, 0.6635, 0.5928], ["C", 0.831, 0.9982, 0.5926], ["C", 0.666, 0.1683, 0.5929], ["C", 0.8311, 0.4985, 0.5922], ["C", 0.0026, 0.8365, 0.5929], ["C", 0.9989, 0.3337, 0.5943], ["Si", 0.1665, 0.6674, 0.5512], ["Si", 0.3338, 0.9997, 0.5519], ["Si", 0.1673, 0.1674, 0.5509], ["Si", 0.3331, 0.4995, 0.5507], ["Si", 0.4996, 0.8337, 0.5514], ["Si", 0.4987, 0.333, 0.5509], ["Si", 0.6661, 0.6655, 0.551], ["Si", 0.8328, 0.9993, 0.5509], ["Si", 0.6661, 0.1667, 0.5511], ["Si", 0.8327, 0.4993, 0.5508], ["Si", 0.001, 0.8342, 0.5512], ["Si", 0.9999, 0.3336, 0.5515], ["C", 0.1667, 0.5, 0.5371], ["C", 0.3333, 0.8333, 0.5371], ["C", 0.1667, 1.0, 0.5371], ["C", 0.3333, 0.3333, 0.5371], ["C", 0.5, 0.6667, 0.5371], ["C", 0.5, 0.1667, 0.5371], ["C", 0.6667, 0.5, 0.5371], ["C", 0.8333, 0.8333, 0.5371], ["C", 0.6667, 1.0, 0.5371], ["C", 0.8333, 0.3333, 0.5371], ["C", 0.0, 0.6667, 0.5371], ["C", 0.0, 0.1667, 0.5371], ["Si", 0.1667, 0.5, 0.4952], ["Si", 0.3333, 0.8333, 0.4952], ["Si", 0.1667, 1.0, 0.4952], ["Si", 0.3333, 0.3333, 0.4952], ["Si", 0.5, 0.6667, 0.4952], ["Si", 0.5, 0.1667, 0.4952], ["Si", 0.6667, 0.5, 0.4952], ["Si", 0.8333, 0.8333, 0.4952], ["Si", 0.6667, 1.0, 0.4952], ["Si", 0.8333, 0.3333, 0.4952], ["Si", 0.0, 0.6667, 0.4952], ["Si", 0.0, 0.1667, 0.4952], ["C", 0.1667, 0.6667, 0.4812], ["C", 0.3333, 0.0, 0.4812], ["C", 0.1667, 0.1667, 0.4812], ["C", 0.3333, 0.5, 0.4812], ["C", 0.5, 0.8333, 0.4812], ["C", 0.5, 0.3333, 0.4812], ["C", 0.6667, 0.6667, 0.4812], ["C", 0.8333, 0.0, 0.4812], ["C", 0.6667, 0.1667, 0.4812], ["C", 0.8333, 0.5, 0.4812], ["C", 0.0, 0.8333, 0.4812], ["C", 0.0, 0.3333, 0.4812], ["Si", 0.1667, 0.6667, 0.4394], ["Si", 0.3333, 0.0, 0.4394], ["Si", 0.1667, 0.1667, 0.4394], ["Si", 0.3333, 0.5, 0.4394], ["Si", 0.5, 0.8333, 0.4394], ["Si", 0.5, 0.3333, 0.4394], ["Si", 0.6667, 0.6667, 0.4394], ["Si", 0.8333, 0.0, 0.4394], ["Si", 0.6667, 0.1667, 0.4394], ["Si", 0.8333, 0.5, 0.4394], ["Si", 0.0, 0.8333, 0.4394], ["Si", 0.0, 0.3333, 0.4394], ["C", 1.0, 0.5, 0.4256], ["C", 0.1667, 0.8333, 0.4256], ["C", 0.0, 0.0, 0.4256], ["C", 0.1667, 0.3333, 0.4256], ["C", 0.3333, 0.6667, 0.4256], ["C", 0.3333, 0.1667, 0.4256], ["C", 0.5, 0.5, 0.4256], ["C", 0.6667, 0.8333, 0.4256], ["C", 0.5, 1.0, 0.4256], ["C", 0.6667, 0.3333, 0.4256], ["C", 0.8333, 0.6667, 0.4256], ["C", 0.8333, 0.1667, 0.4256], ["Si", 1.0, 0.5, 0.3837], ["Si", 0.1667, 0.8333, 0.3837], ["Si", 0.0, 0.0, 0.3837], ["Si", 0.1667, 0.3333, 0.3837], ["Si", 0.3333, 0.6667, 0.3837], ["Si", 0.3333, 0.1667, 0.3837], ["Si", 0.5, 0.5, 0.3837], ["Si", 0.6667, 0.8333, 0.3837], ["Si", 0.5, 1.0, 0.3837], ["Si", 0.6667, 0.3333, 0.3837], ["Si", 0.8333, 0.6667, 0.3837], ["Si", 0.8333, 0.1667, 0.3837], ["C", 0.1667, 0.6667, 0.3698], ["C", 0.3333, 0.0, 0.3698], ["C", 0.1667, 0.1667, 0.3698], ["C", 0.3333, 0.5, 0.3698], ["C", 0.5, 0.8333, 0.3698], ["C", 0.5, 0.3333, 0.3698], ["C", 0.6667, 0.6667, 0.3698], ["C", 0.8333, 0.0, 0.3698], ["C", 0.6667, 0.1667, 0.3698], ["C", 0.8333, 0.5, 0.3698], ["C", 0.0, 0.8333, 0.3698], ["C", 0.0, 0.3333, 0.3698], ["H", 0.1667, 0.6667, 0.3461], ["H", 0.3333, 0.0, 0.3461], ["H", 0.1667, 0.1667, 0.3461], ["H", 0.3333, 0.5, 0.3461], ["H", 0.5, 0.8333, 0.3461], ["H", 0.5, 0.3333, 0.3461], ["H", 0.6667, 0.6667, 0.3461], ["H", 0.8333, 0.0, 0.3461], ["H", 0.6667, 0.1667, 0.3461], ["H", 0.8333, 0.5, 0.3461], ["H", 0.0, 0.8333, 0.3461], ["H", 0.0, 0.3333, 0.3461], ["Si", 1.0, 0.4957, 0.0012], ["Si", 0.1612, 0.8267, 0.9961], ["Si", 0.0083, 0.0032, 0.0008], ["Si", 0.1646, 0.3322, 0.0019], ["Si", 0.3344, 0.665, 0.0012], ["Si", 0.3391, 0.1735, 0.9989], ["Si", 0.5003, 0.5021, 0.0002], ["Si", 0.6672, 0.8334, 0.9998], ["Si", 0.5015, 0.9969, 0.9971], ["Si", 0.6631, 0.3335, 0.0002], ["Si", 0.8318, 0.6678, 0.9994], ["Si", 0.8312, 0.1656, 0.0018], ["C", 0.1657, 0.6651, 0.0132], ["C", 0.3322, 0.9983, 0.0099], ["C", 0.1715, 0.169, 0.0152], ["C", 0.333, 0.4985, 0.0147], ["C", 0.5005, 0.8341, 0.0142], ["C", 0.501, 0.336, 0.0148], ["C", 0.6671, 0.6671, 0.0142], ["C", 0.8364, 0.0002, 0.0131], ["C", 0.6638, 0.1657, 0.0132], ["C", 0.8341, 0.4998, 0.0126], ["C", 0.0005, 0.8322, 0.0131], ["C", 0.9981, 0.3319, 0.0156], ["Si", 0.1665, 0.6669, 0.0555], ["Si", 0.3327, 0.9991, 0.0541], ["Si", 0.1682, 0.1673, 0.0562], ["Si", 0.3336, 0.4995, 0.0561], ["Si", 0.5001, 0.8338, 0.0556], ["Si", 0.4996, 0.3338, 0.056], ["Si", 0.6666, 0.6667, 0.0557], ["Si", 0.8337, 0.9995, 0.0555], ["Si", 0.6653, 0.166, 0.0554], ["Si", 0.8334, 0.4999, 0.0554], ["Si", 0.0005, 0.8331, 0.0552], ["Si", 0.9997, 0.3332, 0.0566], ["C", 0.1667, 0.5, 0.0696], ["C", 0.3333, 0.8333, 0.0696], ["C", 0.1667, 1.0, 0.0696], ["C", 0.3333, 0.3333, 0.0696], ["C", 0.5, 0.6667, 0.0696], ["C", 0.5, 0.1667, 0.0696], ["C", 0.6667, 0.5, 0.0696], ["C", 0.8333, 0.8333, 0.0696], ["C", 0.6667, 1.0, 0.0696], ["C", 0.8333, 0.3333, 0.0696], ["C", 0.0, 0.6667, 0.0696], ["C", 0.0, 0.1667, 0.0696], ["Si", 0.1667, 0.5, 0.1115], ["Si", 0.3333, 0.8333, 0.1115], ["Si", 0.1667, 1.0, 0.1115], ["Si", 0.3333, 0.3333, 0.1115], ["Si", 0.5, 0.6667, 0.1115], ["Si", 0.5, 0.1667, 0.1115], ["Si", 0.6667, 0.5, 0.1115], ["Si", 0.8333, 0.8333, 0.1115], ["Si", 0.6667, 1.0, 0.1115], ["Si", 0.8333, 0.3333, 0.1115], ["Si", 0.0, 0.6667, 0.1115], ["Si", 0.0, 0.1667, 0.1115], ["C", 0.1667, 0.6667, 0.1254], ["C", 0.3333, 0.0, 0.1254], ["C", 0.1667, 0.1667, 0.1254], ["C", 0.3333, 0.5, 0.1254], ["C", 0.5, 0.8333, 0.1254], ["C", 0.5, 0.3333, 0.1254], ["C", 0.6667, 0.6667, 0.1254], ["C", 0.8333, 0.0, 0.1254], ["C", 0.6667, 0.1667, 0.1254], ["C", 0.8333, 0.5, 0.1254], ["C", 0.0, 0.8333, 0.1254], ["C", 0.0, 0.3333, 0.1254], ["Si", 0.1667, 0.6667, 0.1672], ["Si", 0.3333, 0.0, 0.1672], ["Si", 0.1667, 0.1667, 0.1672], ["Si", 0.3333, 0.5, 0.1672], ["Si", 0.5, 0.8333, 0.1672], ["Si", 0.5, 0.3333, 0.1672], ["Si", 0.6667, 0.6667, 0.1672], ["Si", 0.8333, 0.0, 0.1672], ["Si", 0.6667, 0.1667, 0.1672], ["Si", 0.8333, 0.5, 0.1672], ["Si", 0.0, 0.8333, 0.1672], ["Si", 0.0, 0.3333, 0.1672], ["C", 1.0, 0.5, 0.181], ["C", 0.1667, 0.8333, 0.181], ["C", 0.0, 0.0, 0.181], ["C", 0.1667, 0.3333, 0.181], ["C", 0.3333, 0.6667, 0.181], ["C", 0.3333, 0.1667, 0.181], ["C", 0.5, 0.5, 0.181], ["C", 0.6667, 0.8333, 0.181], ["C", 0.5, 1.0, 0.181], ["C", 0.6667, 0.3333, 0.181], ["C", 0.8333, 0.6667, 0.181], ["C", 0.8333, 0.1667, 0.181], ["Si", 1.0, 0.5, 0.223], ["Si", 0.1667, 0.8333, 0.223], ["Si", 0.0, 0.0, 0.223], ["Si", 0.1667, 0.3333, 0.223], ["Si", 0.3333, 0.6667, 0.223], ["Si", 0.3333, 0.1667, 0.223], ["Si", 0.5, 0.5, 0.223], ["Si", 0.6667, 0.8333, 0.223], ["Si", 0.5, 1.0, 0.223], ["Si", 0.6667, 0.3333, 0.223], ["Si", 0.8333, 0.6667, 0.223], ["Si", 0.8333, 0.1667, 0.223], ["C", 0.1667, 0.6667, 0.2369], ["C", 0.3333, 0.0, 0.2369], ["C", 0.1667, 0.1667, 0.2369], ["C", 0.3333, 0.5, 0.2369], ["C", 0.5, 0.8333, 0.2369], ["C", 0.5, 0.3333, 0.2369], ["C", 0.6667, 0.6667, 0.2369], ["C", 0.8333, 0.0, 0.2369], ["C", 0.6667, 0.1667, 0.2369], ["C", 0.8333, 0.5, 0.2369], ["C", 0.0, 0.8333, 0.2369], ["C", 0.0, 0.3333, 0.2369], ["H", 0.1667, 0.6667, 0.2606], ["H", 0.3333, 0.0, 0.2606], ["H", 0.1667, 0.1667, 0.2606], ["H", 0.3333, 0.5, 0.2606], ["H", 0.5, 0.8333, 0.2606], ["H", 0.5, 0.3333, 0.2606], ["H", 0.6667, 0.6667, 0.2606], ["H", 0.8333, 0.0, 0.2606], ["H", 0.6667, 0.1667, 0.2606], ["H", 0.8333, 0.5, 0.2606], ["H", 0.0, 0.8333, 0.2606], ["H", 0.0, 0.3333, 0.2606], ["O", 0.5725, 0.3884, 0.9133], ["O", 0.7195, 0.2048, 0.6904], ["O", 0.9809, 0.0866, 0.8724], ["Ti", 0.2722, 0.9824, 0.6799], ["Si", 0.1364, 0.2626, 0.8113], ["Ti", 0.6803, 0.2335, 0.7744], ["N", 0.5475, 0.1081, 0.7453], ["N", 0.1908, 0.6822, 0.8388], ["Ti", 0.8799, 0.1801, 0.8823], ["O", 0.9978, 0.5278, 0.6427], ["N", 0.0992, 0.2748, 0.7454], ["O", 0.4257, 0.6319, 0.8595], ["Si", 0.6413, 0.7895, 0.6767], ["Si", 0.3088, 0.8571, 0.8266], ["N", 0.2483, 0.3631, 0.8401], ["N", 0.3382, 0.6519, 0.9633], ["O", 0.4465, 0.1649, 0.6923], ["Ti", 0.9252, 0.1367, 0.7273], ["O", 0.6005, 0.3042, 0.8039], ["N", 0.3471, 0.2146, 0.9606], ["O", 0.15, 0.177, 0.9164], ["O", 0.1886, 0.003, 0.8861], ["O", 0.484, 0.6677, 0.6886], ["N", 0.6487, 0.8195, 0.9623], ["Si", 0.8613, 0.5529, 0.7586], ["O", 0.8502, 0.86, 0.7861], ["O", 0.0122, 0.4717, 0.9632], ["Si", 0.1771, 0.1811, 0.951], ["Si", 0.8466, 0.3389, 0.8383], ["Si", 0.7913, 0.8019, 0.7528], ["O", 0.6362, 0.3321, 0.6419], ["O", 0.0119, 0.0292, 0.6417], ["O", 0.8634, 0.3326, 0.8015], ["Ti", 0.1827, 0.6481, 0.9422], ["N", 0.1364, 0.3087, 0.9639], ["O", 0.8391, 0.1801, 0.9653], ["Si", 0.0612, 0.0352, 0.8955], ["Ti", 0.0062, 0.3756, 0.7677], ["Si", 0.7886, 0.6246, 0.7027], ["N", 0.0002, 0.3942, 0.8593], ["O", 0.6389, 0.3391, 0.9646], ["O", 0.0519, 0.0238, 0.9653], ["Ti", 0.3549, 0.9949, 0.7524], ["Ti", 0.3227, 0.5229, 0.6709], ["Si", 0.8196, 0.9651, 0.8073], ["N", 0.6906, 0.0217, 0.8968], ["N", 0.3699, 0.8974, 0.7889], ["N", 0.0241, 0.5524, 0.752], ["O", 0.9479, 0.8916, 0.9133], ["O", 0.4991, 0.7377, 0.9173], ["N", 0.5762, 0.519, 0.8244], ["O", 0.3018, 0.3345, 0.6954], ["O", 0.6933, 0.6491, 0.8789], ["Ti", 0.1937, 0.6581, 0.7251], ["Ti", 0.5013, 0.3473, 0.6648], ["O", 0.1479, 0.0278, 0.6916], ["O", 0.829, 0.5753, 0.793], ["Ti", 0.281, 0.2929, 0.738], ["N", 0.7394, 0.1732, 0.8521], ["N", 0.8302, 0.6736, 0.7393], ["O", 0.1411, 0.4105, 0.7972], ["O", 0.6591, 0.8121, 0.6415], ["Ti", 0.7292, 0.5071, 0.8871], ["Ti", 0.9607, 0.7488, 0.9331], ["N", 0.4879, 0.9095, 0.8384], ["Si", 0.3347, 0.0699, 0.8669], ["Ti", 0.1237, 0.1684, 0.6687], ["Ti", 0.6182, 0.2559, 0.7146], ["Si", 0.9866, 0.3092, 0.9503], ["O", 0.3247, 0.1669, 0.6445], ["O", 0.4079, 0.4633, 0.757], ["O", 0.2687, 0.9775, 0.8365], ["O", 0.7478, 0.8712, 0.8368], ["O", 0.1801, 0.6245, 0.9035], ["Ti", 0.0506, 0.5788, 0.8711], ["Ti", 0.6021, 0.925, 0.9326], ["O", 0.9883, 0.1789, 0.6892], ["O", 0.3223, 0.6408, 0.6418], ["O", 0.8127, 0.1487, 0.6422], ["O", 0.6751, 0.9511, 0.687], ["O", 0.1777, 0.3378, 0.6434], ["Si", 0.7032, 0.4725, 0.8166], ["N", 0.7926, 0.4636, 0.848], ["N", 0.1336, 0.7846, 0.9576], ["O", 0.2531, 0.2248, 0.7965], ["O", 0.6841, 0.9828, 0.7923], ["O", 0.517, 0.9919, 0.9609], ["O", 0.296, 0.1281, 0.7467], ["O", 0.339, 0.6637, 0.7458], ["O", 0.9686, 0.1247, 0.8104], ["Si", 0.5137, 0.872, 0.8025], ["O", 0.755, 0.7443, 0.6891], ["O", 0.2679, 0.8665, 0.7162], ["N", 0.1575, 0.8271, 0.6483], ["O", 0.1889, 0.5482, 0.6954], ["O", 0.831, 0.6726, 0.9632], ["Si", 0.5158, 0.362, 0.947], ["O", 0.4567, 0.0439, 0.8826], ["Ti", 0.6052, 0.6815, 0.8473], ["Si", 0.4534, 0.6313, 0.7639], ["Si", 0.4979, 0.6622, 0.9492], ["O", 0.5292, 0.0149, 0.6459], ["O", 0.8723, 0.9505, 0.7337], ["Si", 0.9956, 0.6693, 0.6564], ["O", 0.9438, 0.6415, 0.6908], ["O", 0.8562, 0.6699, 0.641], ["O", 0.4121, 0.2383, 0.8586], ["O", 0.8389, 0.2102, 0.752], ["O", 0.9584, 0.2962, 0.9159], ["O", 0.6166, 0.7359, 0.7513], ["N", 0.4758, 0.4807, 0.6452], ["Si", 0.6819, 0.0794, 0.6658], ["Si", 0.5889, 0.0289, 0.8665], ["N", 0.5037, 0.5099, 0.9608], ["Ti", 0.3963, 0.3321, 0.8264], ["Ti", 0.2853, 0.5626, 0.8318], ["N", 0.4491, 0.6852, 0.8002], ["N", 0.7286, 0.3815, 0.7484], ["O", 0.6523, 0.4562, 0.6969], ["N", 0.9151, 0.6046, 0.9039]]}, "definitions": "The barrier for holes is the channel's valence edge less the insulator's, and that for electrons is the insulator's conduction edge less the channel's. By our own rule, the glass's valence edge passes over one filled level for every 20 anions, which in oxides usually puts it 0.2 to 0.7 eV under the highest, and with nitrogen can put it further. Its conduction edge passes over up to as many empty levels that are spread over fewer than ten atoms.", "run_times": ["r²SCAN and HSE06 on the channel's crystal (8 atoms): 8 s on 16 vCPUs (Intel Xeon).", "melt, quench and vibrations of the glass with PET-MAD, 6 runs (115 atoms): 1,496 to 3,101 s each on 4 vCPUs (AMD EPYC).", "r²SCAN relaxation of the glass in the DFT code, 6 runs (115 atoms): 349 to 1,073 s each on 16 vCPUs (Intel Xeon).", "levels of the glass in the DFT code, once with HSE06 and twice with dielectric-dependent PBE0, 6 runs (115 atoms): 582 to 804 s each on 16 vCPUs (Intel Xeon).", "melt and quench of the insulator on the channel with PET-MAD, 10 runs (288 atoms): 1,147 to 1,792 s each on 16 vCPUs (AMD EPYC).", "r²SCAN relaxation of the stack in the DFT code, 10 runs (384 atoms): 195 to 836 s each on 16 vCPUs (Intel Xeon)."]}